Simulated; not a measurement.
{"material": "amorphous Sc₀.₈Zr₀.₂O₁.₆ on 4H-SiC", "family": "amorphous insulators on GaN and silicon carbide", "design": {"channel": "4H-SiC", "host": "Sc", "guest": "Zr", "share": 0.2, "nitrogen": 0}, "what": "one periodic stack of partly crystallised Sc₀.₈Zr₀.₂O₁.₆ and 4H-SiC(0001), with two interfaces", "formula": "Sc32Zr8C120H24O76Si120", "method": "Quenched from the melt with the learned potential PET-MAD, and partly relaxed in r²SCAN with the channel's inner planes held. The barriers use this stack's line-up, HSE06 edges for the channel, and dielectric-dependent PBE0 edges for the vibrating glass. The channel is two mirrored halves, whose backs are capped with hydrogen and face each other across a gap.", "check_against_measurements": {"summary": "Barriers for holes were compared with 18 photoemission values from three groups, mostly of simple oxides on GaN. A change of insulator within one group's values was 0.63 eV off, against 1.03 eV for predicting no change, but among the metal oxides alone it was hardly better than predicting no change. Barriers for electrons failed the same check (1.6 eV off, no better than no change), and oxynitrides, the interface's own dipole and the other properties are unchecked.", "properties": {"barrier for holes": {"bar": "missed, with an error in a change of 0.63 eV, where 0.5 was allowed and predicting no change gives 1.03", "least_change_taken_as_resolved": "0.65 eV"}}, "failed": {"barrier for electrons": "an error in a change of 1.63 eV, against a bar of 0.50 and 1.60 for predicting no change"}}, "known_limit": "Against 12 measured cases on GaN and SiC, ten of this method's conduction edges were within about 0.8 eV, as often high as low. MgO's was about 3 eV too low, and that of an oxide of Al and Ti 1.5 eV too high. So a change in the barrier for electrons between insulators was no better than predicting none.", "caveats": ["By our own rule, a cell is partly crystallised if its cations' strongest Bragg peak is over half a perfect crystal's. Glassy ones have 0.15 to 0.4 of it, and some lie between.", "The hybrid's gaps of these glasses can miss those of real films by about 2 eV either way. Silica's is 9.9 eV against a measured 8.9 (Afanas'ev and Stesmans, 2000), and MgO's barriers on GaN are 2.3 eV for holes and 0.1 for electrons, against a measured 1.2 and 2.8 (Supardan and colleagues, 2019)."], "quench_ps": 13.8, "partly_crystallised": true, "strongest_bragg_peak_of_the_cations": 0.565, "barriers_ev": {"electrons": 0.42, "holes": 2.191}, "r2scan_gap_at_one_k_point_ev": 2.74, "largest_force_left_ev_angstrom": 0.063, "structure_from_learned_potential": {"lattice_angstrom": [[9.228, 5.328, 0.0], [-9.228, 5.328, 0.0], [0.0, 0.0, 46.414]], "sites_fractional": [["Si", 0.9949, 0.5009, 0.5912], ["Si", 0.1622, 0.8364, 0.5904], ["Si", 0.9955, 0.0037, 0.5898], ["Si", 0.159, 0.3329, 0.5899], ["Si", 0.3281, 0.6679, 0.5907], ["Si", 0.3296, 0.1696, 0.5896], ["Si", 0.4988, 0.5024, 0.59], ["Si", 0.6623, 0.8345, 0.5912], ["Si", 0.4945, 0.0021, 0.5908], ["Si", 0.6642, 0.3351, 0.5912], ["Si", 0.8295, 0.6687, 0.591], ["Si", 0.8271, 0.1662, 0.5904], ["C", 0.1622, 0.6681, 0.5777], ["C", 0.3288, 0.0009, 0.5767], ["C", 0.1631, 0.1694, 0.5765], ["C", 0.3295, 0.501, 0.5775], ["C", 0.4956, 0.8343, 0.5776], ["C", 0.4981, 0.3356, 0.577], ["C", 0.6647, 0.6691, 0.5771], ["C", 0.8277, 0.0001, 0.5768], ["C", 0.6613, 0.1671, 0.5772], ["C", 0.8312, 0.5029, 0.5774], ["C", 0.9961, 0.8347, 0.5771], ["C", 0.9947, 0.3352, 0.5769], ["Si", 0.1657, 0.6668, 0.5365], ["Si", 0.3326, 1.0, 0.5362], ["Si", 0.166, 0.1672, 0.536], ["Si", 0.3327, 0.5002, 0.5364], ["Si", 0.4994, 0.8336, 0.5365], ["Si", 0.4999, 0.3338, 0.5363], ["Si", 0.6667, 0.6673, 0.5363], ["Si", 0.832, 0.9997, 0.5363], ["Si", 0.6656, 0.1666, 0.5365], ["Si", 0.8331, 0.5005, 0.5365], ["Si", 0.9992, 0.8332, 0.5363], ["Si", 0.999, 0.3338, 0.5363], ["C", 0.1667, 0.5, 0.5227], ["C", 0.3333, 0.8333, 0.5227], ["C", 0.1667, 1.0, 0.5227], ["C", 0.3333, 0.3333, 0.5227], ["C", 0.5, 0.6667, 0.5227], ["C", 0.5, 0.1667, 0.5227], ["C", 0.6667, 0.5, 0.5227], ["C", 0.8333, 0.8333, 0.5227], ["C", 0.6667, 1.0, 0.5227], ["C", 0.8333, 0.3333, 0.5227], ["C", 0.0, 0.6667, 0.5227], ["C", 0.0, 0.1667, 0.5227], ["Si", 0.1667, 0.5, 0.4819], ["Si", 0.3333, 0.8333, 0.4819], ["Si", 0.1667, 1.0, 0.4819], ["Si", 0.3333, 0.3333, 0.4819], ["Si", 0.5, 0.6667, 0.4819], ["Si", 0.5, 0.1667, 0.4819], ["Si", 0.6667, 0.5, 0.4819], ["Si", 0.8333, 0.8333, 0.4819], ["Si", 0.6667, 1.0, 0.4819], ["Si", 0.8333, 0.3333, 0.4819], ["Si", 0.0, 0.6667, 0.4819], ["Si", 0.0, 0.1667, 0.4819], ["C", 0.1667, 0.6667, 0.4683], ["C", 0.3333, 0.0, 0.4683], ["C", 0.1667, 0.1667, 0.4683], ["C", 0.3333, 0.5, 0.4683], ["C", 0.5, 0.8333, 0.4683], ["C", 0.5, 0.3333, 0.4683], ["C", 0.6667, 0.6667, 0.4683], ["C", 0.8333, 0.0, 0.4683], ["C", 0.6667, 0.1667, 0.4683], ["C", 0.8333, 0.5, 0.4683], ["C", 0.0, 0.8333, 0.4683], ["C", 0.0, 0.3333, 0.4683], ["Si", 0.1667, 0.6667, 0.4277], ["Si", 0.3333, 0.0, 0.4277], ["Si", 0.1667, 0.1667, 0.4277], ["Si", 0.3333, 0.5, 0.4277], ["Si", 0.5, 0.8333, 0.4277], ["Si", 0.5, 0.3333, 0.4277], ["Si", 0.6667, 0.6667, 0.4277], ["Si", 0.8333, 0.0, 0.4277], ["Si", 0.6667, 0.1667, 0.4277], ["Si", 0.8333, 0.5, 0.4277], ["Si", 0.0, 0.8333, 0.4277], ["Si", 0.0, 0.3333, 0.4277], ["C", 1.0, 0.5, 0.4142], ["C", 0.1667, 0.8333, 0.4142], ["C", 0.0, 0.0, 0.4142], ["C", 0.1667, 0.3333, 0.4142], ["C", 0.3333, 0.6667, 0.4142], ["C", 0.3333, 0.1667, 0.4142], ["C", 0.5, 0.5, 0.4142], ["C", 0.6667, 0.8333, 0.4142], ["C", 0.5, 1.0, 0.4142], ["C", 0.6667, 0.3333, 0.4142], ["C", 0.8333, 0.6667, 0.4142], ["C", 0.8333, 0.1667, 0.4142], ["Si", 1.0, 0.5, 0.3734], ["Si", 0.1667, 0.8333, 0.3734], ["Si", 0.0, 0.0, 0.3734], ["Si", 0.1667, 0.3333, 0.3734], ["Si", 0.3333, 0.6667, 0.3734], ["Si", 0.3333, 0.1667, 0.3734], ["Si", 0.5, 0.5, 0.3734], ["Si", 0.6667, 0.8333, 0.3734], ["Si", 0.5, 1.0, 0.3734], ["Si", 0.6667, 0.3333, 0.3734], ["Si", 0.8333, 0.6667, 0.3734], ["Si", 0.8333, 0.1667, 0.3734], ["C", 0.1667, 0.6667, 0.3598], ["C", 0.3333, 0.0, 0.3598], ["C", 0.1667, 0.1667, 0.3598], ["C", 0.3333, 0.5, 0.3598], ["C", 0.5, 0.8333, 0.3598], ["C", 0.5, 0.3333, 0.3598], ["C", 0.6667, 0.6667, 0.3598], ["C", 0.8333, 0.0, 0.3598], ["C", 0.6667, 0.1667, 0.3598], ["C", 0.8333, 0.5, 0.3598], ["C", 0.0, 0.8333, 0.3598], ["C", 0.0, 0.3333, 0.3598], ["H", 0.1667, 0.6667, 0.3368], ["H", 0.3333, 0.0, 0.3368], ["H", 0.1667, 0.1667, 0.3368], ["H", 0.3333, 0.5, 0.3368], ["H", 0.5, 0.8333, 0.3368], ["H", 0.5, 0.3333, 0.3368], ["H", 0.6667, 0.6667, 0.3368], ["H", 0.8333, 0.0, 0.3368], ["H", 0.6667, 0.1667, 0.3368], ["H", 0.8333, 0.5, 0.3368], ["H", 0.0, 0.8333, 0.3368], ["H", 0.0, 0.3333, 0.3368], ["Si", 0.0027, 0.5021, 0.9989], ["Si", 0.1726, 0.8371, 0.9998], ["Si", 0.0042, 0.0024, 0.0008], ["Si", 0.1704, 0.3369, 0.9994], ["Si", 0.337, 0.6701, 0.9993], ["Si", 0.3379, 0.1697, 0.9998], ["Si", 0.5037, 0.5025, 0.9992], ["Si", 0.6692, 0.8357, 0.0001], ["Si", 0.5041, 0.005, 0.9999], ["Si", 0.6718, 0.3364, 0.9991], ["Si", 0.8389, 0.6692, 0.9998], ["Si", 0.8369, 0.171, 0.9998], ["C", 0.1702, 0.6686, 0.0129], ["C", 0.3371, 0.0041, 0.0136], ["C", 0.1704, 0.1698, 0.0132], ["C", 0.3373, 0.503, 0.0128], ["C", 0.5029, 0.8361, 0.0133], ["C", 0.5041, 0.3365, 0.0128], ["C", 0.67, 0.6684, 0.0128], ["C", 0.8362, 0.0019, 0.0134], ["C", 0.6704, 0.1707, 0.0134], ["C", 0.8363, 0.5023, 0.0132], ["C", 0.0036, 0.8355, 0.0136], ["C", 0.0043, 0.3365, 0.0131], ["Si", 0.1673, 0.6668, 0.0538], ["Si", 0.3339, 0.0007, 0.0541], ["Si", 0.1673, 0.1672, 0.0541], ["Si", 0.3339, 0.5006, 0.0539], ["Si", 0.5003, 0.8337, 0.0541], ["Si", 0.5008, 0.3339, 0.0539], ["Si", 0.6671, 0.6667, 0.0539], ["Si", 0.8337, 0.0003, 0.0542], ["Si", 0.6673, 0.1676, 0.054], ["Si", 0.8337, 0.5002, 0.054], ["Si", 0.0005, 0.8334, 0.0542], ["Si", 0.0008, 0.334, 0.0539], ["C", 0.1667, 0.5, 0.0677], ["C", 0.3333, 0.8333, 0.0677], ["C", 0.1667, 1.0, 0.0677], ["C", 0.3333, 0.3333, 0.0677], ["C", 0.5, 0.6667, 0.0677], ["C", 0.5, 0.1667, 0.0677], ["C", 0.6667, 0.5, 0.0677], ["C", 0.8333, 0.8333, 0.0677], ["C", 0.6667, 1.0, 0.0677], ["C", 0.8333, 0.3333, 0.0677], ["C", 0.0, 0.6667, 0.0677], ["C", 0.0, 0.1667, 0.0677], ["Si", 0.1667, 0.5, 0.1085], ["Si", 0.3333, 0.8333, 0.1085], ["Si", 0.1667, 1.0, 0.1085], ["Si", 0.3333, 0.3333, 0.1085], ["Si", 0.5, 0.6667, 0.1085], ["Si", 0.5, 0.1667, 0.1085], ["Si", 0.6667, 0.5, 0.1085], ["Si", 0.8333, 0.8333, 0.1085], ["Si", 0.6667, 1.0, 0.1085], ["Si", 0.8333, 0.3333, 0.1085], ["Si", 0.0, 0.6667, 0.1085], ["Si", 0.0, 0.1667, 0.1085], ["C", 0.1667, 0.6667, 0.1221], ["C", 0.3333, 0.0, 0.1221], ["C", 0.1667, 0.1667, 0.1221], ["C", 0.3333, 0.5, 0.1221], ["C", 0.5, 0.8333, 0.1221], ["C", 0.5, 0.3333, 0.1221], ["C", 0.6667, 0.6667, 0.1221], ["C", 0.8333, 0.0, 0.1221], ["C", 0.6667, 0.1667, 0.1221], ["C", 0.8333, 0.5, 0.1221], ["C", 0.0, 0.8333, 0.1221], ["C", 0.0, 0.3333, 0.1221], ["Si", 0.1667, 0.6667, 0.1628], ["Si", 0.3333, 0.0, 0.1628], ["Si", 0.1667, 0.1667, 0.1628], ["Si", 0.3333, 0.5, 0.1628], ["Si", 0.5, 0.8333, 0.1628], ["Si", 0.5, 0.3333, 0.1628], ["Si", 0.6667, 0.6667, 0.1628], ["Si", 0.8333, 0.0, 0.1628], ["Si", 0.6667, 0.1667, 0.1628], ["Si", 0.8333, 0.5, 0.1628], ["Si", 0.0, 0.8333, 0.1628], ["Si", 0.0, 0.3333, 0.1628], ["C", 1.0, 0.5, 0.1762], ["C", 0.1667, 0.8333, 0.1762], ["C", 0.0, 0.0, 0.1762], ["C", 0.1667, 0.3333, 0.1762], ["C", 0.3333, 0.6667, 0.1762], ["C", 0.3333, 0.1667, 0.1762], ["C", 0.5, 0.5, 0.1762], ["C", 0.6667, 0.8333, 0.1762], ["C", 0.5, 1.0, 0.1762], ["C", 0.6667, 0.3333, 0.1762], ["C", 0.8333, 0.6667, 0.1762], ["C", 0.8333, 0.1667, 0.1762], ["Si", 1.0, 0.5, 0.217], ["Si", 0.1667, 0.8333, 0.217], ["Si", 0.0, 0.0, 0.217], ["Si", 0.1667, 0.3333, 0.217], ["Si", 0.3333, 0.6667, 0.217], ["Si", 0.3333, 0.1667, 0.217], ["Si", 0.5, 0.5, 0.217], ["Si", 0.6667, 0.8333, 0.217], ["Si", 0.5, 1.0, 0.217], ["Si", 0.6667, 0.3333, 0.217], ["Si", 0.8333, 0.6667, 0.217], ["Si", 0.8333, 0.1667, 0.217], ["C", 0.1667, 0.6667, 0.2306], ["C", 0.3333, 0.0, 0.2306], ["C", 0.1667, 0.1667, 0.2306], ["C", 0.3333, 0.5, 0.2306], ["C", 0.5, 0.8333, 0.2306], ["C", 0.5, 0.3333, 0.2306], ["C", 0.6667, 0.6667, 0.2306], ["C", 0.8333, 0.0, 0.2306], ["C", 0.6667, 0.1667, 0.2306], ["C", 0.8333, 0.5, 0.2306], ["C", 0.0, 0.8333, 0.2306], ["C", 0.0, 0.3333, 0.2306], ["H", 0.1667, 0.6667, 0.2536], ["H", 0.3333, 0.0, 0.2536], ["H", 0.1667, 0.1667, 0.2536], ["H", 0.3333, 0.5, 0.2536], ["H", 0.5, 0.8333, 0.2536], ["H", 0.5, 0.3333, 0.2536], ["H", 0.6667, 0.6667, 0.2536], ["H", 0.8333, 0.0, 0.2536], ["H", 0.6667, 0.1667, 0.2536], ["H", 0.8333, 0.5, 0.2536], ["H", 0.0, 0.8333, 0.2536], ["H", 0.0, 0.3333, 0.2536], ["O", 0.4701, 0.758, 0.8458], ["Zr", 0.9807, 0.9711, 0.88], ["Sc", 0.9687, 0.2896, 0.653], ["Sc", 0.1733, 0.1725, 0.9384], ["Sc", 0.7447, 0.4576, 0.7574], ["O", 0.1748, 0.6922, 0.8511], ["O", 0.3434, 0.1817, 0.9641], ["O", 0.317, 0.6634, 0.6268], ["O", 0.1191, 0.9381, 0.8547], ["O", 0.7823, 0.8417, 0.863], ["O", 0.6667, 0.0377, 0.8608], ["O", 0.0017, 0.1478, 0.9127], ["O", 0.1875, 0.6912, 0.7964], ["O", 0.359, 0.8693, 0.9023], ["O", 0.1747, 0.8425, 0.9651], ["Sc", 0.346, 0.367, 0.7659], ["O", 0.8269, 0.6727, 0.6273], ["O", 0.6548, 0.0042, 0.6822], ["Sc", 0.8663, 0.4803, 0.9326], ["O", 0.364, 0.5382, 0.7894], ["O", 0.8127, 0.654, 0.7432], ["O", 0.1942, 0.43, 0.8485], ["O", 0.1597, 0.0064, 0.6775], ["Sc", 0.6823, 0.6723, 0.9368], ["Sc", 0.6557, 0.6705, 0.6557], ["O", 0.3294, 0.166, 0.6245], ["O", 0.4742, 0.6609, 0.6735], ["O", 0.3318, 0.6769, 0.7375], ["O", 0.8296, 0.827, 0.6809], ["Sc", 0.5007, 0.696, 0.7608], ["Sc", 0.8, 0.477, 0.6557], ["O", 0.3408, 0.3368, 0.9174], ["O", 0.1846, 0.505, 0.907], ["Sc", 0.9921, 0.8672, 0.6508], ["O", 0.9929, 0.4984, 0.9643], ["O", 0.4763, 0.5185, 0.7339], ["Zr", 0.6304, 0.0309, 0.7606], ["O", 0.8375, 0.1673, 0.9651], ["Sc", 0.4671, 0.8563, 0.9378], ["O", 0.9789, 0.1823, 0.6881], ["Sc", 0.8358, 0.0171, 0.9414], ["O", 0.3194, 0.206, 0.7326], ["Sc", 0.8047, 0.9857, 0.7068], ["O", 0.6094, 0.1368, 0.7971], ["O", 0.6751, 0.3464, 0.6258], ["Zr", 0.5116, 0.3207, 0.9338], ["Sc", 0.1528, 0.1744, 0.7049], ["O", 0.8444, 0.3421, 0.6809], ["Sc", 0.1527, 0.6555, 0.7557], ["O", 0.1587, 0.5021, 0.6775], ["Sc", 0.3242, 0.046, 0.8788], ["O", 0.1496, 0.3365, 0.6256], ["O", 0.8453, 0.6748, 0.9638], ["Sc", 0.0294, 0.8298, 0.9384], ["O", 0.51, 0.1833, 0.9031], ["O", 0.3213, 0.3594, 0.6829], ["O", 0.5389, 0.8603, 0.7886], ["O", 0.5083, 0.5062, 0.9629], ["Sc", 0.328, 0.5087, 0.9356], ["O", 0.6642, 0.8768, 0.7396], ["O", 0.5024, 0.0048, 0.9651], ["O", 0.5429, 0.361, 0.7816], ["Sc", 0.6482, 0.1764, 0.7003], ["Sc", 0.3249, 0.5329, 0.7089], ["O", 0.9902, 0.985, 0.7254], ["Sc", 0.5463, 0.9629, 0.8256], ["O", 0.3283, 0.8497, 0.6718], ["O", 0.8295, 0.1681, 0.6251], ["O", 0.6499, 0.8259, 0.6266], ["O", 0.9949, 0.5046, 0.6278], ["Sc", 0.9751, 0.3439, 0.7186], ["O", 0.6821, 0.499, 0.9183], ["Zr", 0.157, 0.6709, 0.6573], ["O", 0.0307, 0.1535, 0.8586], ["Sc", 0.5163, 0.8622, 0.6548], ["O", 0.5006, 0.513, 0.6255], ["O", 0.6595, 0.5123, 0.6771], ["O", 0.2615, 0.2276, 0.7985], ["O", 0.6714, 0.8349, 0.9642], ["Zr", 0.6088, 0.8289, 0.8787], ["Sc", 0.1805, 0.6828, 0.8929], ["Zr", 0.3429, 0.0457, 0.6553], ["O", 0.1561, 0.8373, 0.6267], ["O", 0.958, 0.4816, 0.747], ["Sc", 0.2176, 0.2634, 0.8378], ["O", 0.8547, 0.8497, 0.918], ["Sc", 0.3261, 0.4769, 0.6482], ["O", 0.1839, 0.3409, 0.9638], ["Zr", 0.4337, 0.186, 0.8085], ["O", 0.0077, 0.6687, 0.9128], ["O", 0.9911, 0.6832, 0.6765], ["Zr", 0.9516, 0.7861, 0.7158], ["Sc", 0.2844, 0.6085, 0.8248], ["O", 0.4915, 0.0376, 0.7344], ["O", 0.6533, 0.3409, 0.7251], ["O", 0.9941, 0.0054, 0.6245], ["Sc", 0.3, 0.0172, 0.745], ["O", 0.0095, 0.0058, 0.9646], ["O", 0.6723, 0.341, 0.9633], ["Sc", 0.5039, 0.372, 0.7044], ["O", 0.6637, 0.9804, 0.9148], ["O", 0.7964, 0.1641, 0.7324], ["Sc", 0.6787, 0.1543, 0.8948], ["O", 0.2932, 0.9992, 0.7872], ["O", 0.5142, 0.6858, 0.914], ["Sc", 0.1879, 0.8435, 0.8243], ["O", 0.3463, 0.6725, 0.9635], ["O", 0.3783, 0.226, 0.8493], ["O", 0.1636, 0.356, 0.7317], ["O", 0.4805, 0.9963, 0.6263], ["O", 0.1386, 0.8162, 0.7346], ["O", 0.4871, 0.1916, 0.681], ["Sc", 0.0464, 0.3234, 0.8858], ["O", 0.8669, 0.3342, 0.8996], ["O", 0.1589, 0.0085, 0.9099], ["O", 0.3877, 0.9937, 0.8392]]}, "structure_after_r2scan": {"lattice_angstrom": [[9.228, 5.328, 0.0], [-9.228, 5.328, 0.0], [0.0, 0.0, 46.414]], "sites_fractional": [["Si", 0.9947, 0.4977, 0.5911], ["Si", 0.1623, 0.8335, 0.5905], ["Si", 0.9955, 0.0008, 0.5901], ["Si", 0.1591, 0.3299, 0.5899], ["Si", 0.3284, 0.6648, 0.5908], ["Si", 0.3297, 0.1667, 0.5898], ["Si", 0.4985, 0.4992, 0.59], ["Si", 0.6626, 0.8315, 0.5912], ["Si", 0.4951, 0.9993, 0.5908], ["Si", 0.6638, 0.3321, 0.5911], ["Si", 0.8293, 0.6654, 0.591], ["Si", 0.8268, 0.1633, 0.5903], ["C", 0.1624, 0.6656, 0.5779], ["C", 0.3291, 0.9986, 0.5769], ["C", 0.1631, 0.1665, 0.5767], ["C", 0.3295, 0.4984, 0.5775], ["C", 0.4958, 0.8318, 0.5777], ["C", 0.4978, 0.3329, 0.577], ["C", 0.6646, 0.6664, 0.5771], ["C", 0.828, 0.9976, 0.5769], ["C", 0.6614, 0.1648, 0.5772], ["C", 0.831, 0.5001, 0.5775], ["C", 0.9961, 0.8323, 0.5773], ["C", 0.9947, 0.3324, 0.577], ["Si", 0.1658, 0.6664, 0.5365], ["Si", 0.3326, 0.9996, 0.5362], ["Si", 0.166, 0.1667, 0.5361], ["Si", 0.3327, 0.4997, 0.5364], ["Si", 0.4994, 0.8331, 0.5366], ["Si", 0.4998, 0.3332, 0.5363], ["Si", 0.6667, 0.6668, 0.5364], ["Si", 0.832, 0.9992, 0.5364], ["Si", 0.6655, 0.1661, 0.5365], ["Si", 0.8331, 0.5001, 0.5365], ["Si", 0.9992, 0.8328, 0.5364], ["Si", 0.9989, 0.3333, 0.5363], ["C", 0.1667, 0.5, 0.5227], ["C", 0.3333, 0.8333, 0.5227], ["C", 0.1667, 1.0, 0.5227], ["C", 0.3333, 0.3333, 0.5227], ["C", 0.5, 0.6667, 0.5227], ["C", 0.5, 0.1667, 0.5227], ["C", 0.6667, 0.5, 0.5227], ["C", 0.8333, 0.8333, 0.5227], ["C", 0.6667, 1.0, 0.5227], ["C", 0.8333, 0.3333, 0.5227], ["C", 0.0, 0.6667, 0.5227], ["C", 0.0, 0.1667, 0.5227], ["Si", 0.1667, 0.5, 0.4819], ["Si", 0.3333, 0.8333, 0.4819], ["Si", 0.1667, 1.0, 0.4819], ["Si", 0.3333, 0.3333, 0.4819], ["Si", 0.5, 0.6667, 0.4819], ["Si", 0.5, 0.1667, 0.4819], ["Si", 0.6667, 0.5, 0.4819], ["Si", 0.8333, 0.8333, 0.4819], ["Si", 0.6667, 1.0, 0.4819], ["Si", 0.8333, 0.3333, 0.4819], ["Si", 0.0, 0.6667, 0.4819], ["Si", 0.0, 0.1667, 0.4819], ["C", 0.1667, 0.6667, 0.4683], ["C", 0.3333, 0.0, 0.4683], ["C", 0.1667, 0.1667, 0.4683], ["C", 0.3333, 0.5, 0.4683], ["C", 0.5, 0.8333, 0.4683], ["C", 0.5, 0.3333, 0.4683], ["C", 0.6667, 0.6667, 0.4683], ["C", 0.8333, 0.0, 0.4683], ["C", 0.6667, 0.1667, 0.4683], ["C", 0.8333, 0.5, 0.4683], ["C", 0.0, 0.8333, 0.4683], ["C", 0.0, 0.3333, 0.4683], ["Si", 0.1667, 0.6667, 0.4277], ["Si", 0.3333, 0.0, 0.4277], ["Si", 0.1667, 0.1667, 0.4277], ["Si", 0.3333, 0.5, 0.4277], ["Si", 0.5, 0.8333, 0.4277], ["Si", 0.5, 0.3333, 0.4277], ["Si", 0.6667, 0.6667, 0.4277], ["Si", 0.8333, 0.0, 0.4277], ["Si", 0.6667, 0.1667, 0.4277], ["Si", 0.8333, 0.5, 0.4277], ["Si", 0.0, 0.8333, 0.4277], ["Si", 0.0, 0.3333, 0.4277], ["C", 1.0, 0.5, 0.4142], ["C", 0.1667, 0.8333, 0.4142], ["C", 0.0, 0.0, 0.4142], ["C", 0.1667, 0.3333, 0.4142], ["C", 0.3333, 0.6667, 0.4142], ["C", 0.3333, 0.1667, 0.4142], ["C", 0.5, 0.5, 0.4142], ["C", 0.6667, 0.8333, 0.4142], ["C", 0.5, 1.0, 0.4142], ["C", 0.6667, 0.3333, 0.4142], ["C", 0.8333, 0.6667, 0.4142], ["C", 0.8333, 0.1667, 0.4142], ["Si", 1.0, 0.5, 0.3734], ["Si", 0.1667, 0.8333, 0.3734], ["Si", 0.0, 0.0, 0.3734], ["Si", 0.1667, 0.3333, 0.3734], ["Si", 0.3333, 0.6667, 0.3734], ["Si", 0.3333, 0.1667, 0.3734], ["Si", 0.5, 0.5, 0.3734], ["Si", 0.6667, 0.8333, 0.3734], ["Si", 0.5, 1.0, 0.3734], ["Si", 0.6667, 0.3333, 0.3734], ["Si", 0.8333, 0.6667, 0.3734], ["Si", 0.8333, 0.1667, 0.3734], ["C", 0.1667, 0.6667, 0.3598], ["C", 0.3333, 0.0, 0.3598], ["C", 0.1667, 0.1667, 0.3598], ["C", 0.3333, 0.5, 0.3598], ["C", 0.5, 0.8333, 0.3598], ["C", 0.5, 0.3333, 0.3598], ["C", 0.6667, 0.6667, 0.3598], ["C", 0.8333, 0.0, 0.3598], ["C", 0.6667, 0.1667, 0.3598], ["C", 0.8333, 0.5, 0.3598], ["C", 0.0, 0.8333, 0.3598], ["C", 0.0, 0.3333, 0.3598], ["H", 0.1667, 0.6667, 0.3368], ["H", 0.3333, 0.0, 0.3368], ["H", 0.1667, 0.1667, 0.3368], ["H", 0.3333, 0.5, 0.3368], ["H", 0.5, 0.8333, 0.3368], ["H", 0.5, 0.3333, 0.3368], ["H", 0.6667, 0.6667, 0.3368], ["H", 0.8333, 0.0, 0.3368], ["H", 0.6667, 0.1667, 0.3368], ["H", 0.8333, 0.5, 0.3368], ["H", 0.0, 0.8333, 0.3368], ["H", 0.0, 0.3333, 0.3368], ["Si", 0.0024, 0.4999, 0.9991], ["Si", 0.1724, 0.8348, 0.0002], ["Si", 0.0042, 0.0001, 0.0009], ["Si", 0.1703, 0.3346, 0.9995], ["Si", 0.3367, 0.6678, 0.9994], ["Si", 0.3381, 0.1673, 0.0001], ["Si", 0.5036, 0.5001, 0.9994], ["Si", 0.6693, 0.8337, 0.0002], ["Si", 0.5038, 0.0023, 0.9999], ["Si", 0.6717, 0.3338, 0.9994], ["Si", 0.8389, 0.6673, 0.0002], ["Si", 0.8369, 0.1685, 0.9997], ["C", 0.1701, 0.6665, 0.013], ["C", 0.3373, 0.0019, 0.0137], ["C", 0.1705, 0.1678, 0.0132], ["C", 0.3372, 0.501, 0.0128], ["C", 0.5028, 0.834, 0.0133], ["C", 0.5042, 0.3345, 0.0129], ["C", 0.67, 0.6667, 0.0129], ["C", 0.8364, 0.0002, 0.0133], ["C", 0.6704, 0.1683, 0.0133], ["C", 0.8362, 0.5004, 0.0133], ["C", 0.0037, 0.8338, 0.0137], ["C", 0.0041, 0.3344, 0.0131], ["Si", 0.1672, 0.6663, 0.0538], ["Si", 0.334, 0.0004, 0.0542], ["Si", 0.1672, 0.1668, 0.0541], ["Si", 0.3338, 0.5002, 0.0539], ["Si", 0.5002, 0.8333, 0.054], ["Si", 0.5008, 0.3335, 0.054], ["Si", 0.667, 0.6664, 0.054], ["Si", 0.8337, 0.9999, 0.0541], ["Si", 0.6673, 0.1671, 0.054], ["Si", 0.8337, 0.4998, 0.054], ["Si", 0.0005, 0.8332, 0.0543], ["Si", 0.0008, 0.3336, 0.0538], ["C", 0.1667, 0.5, 0.0677], ["C", 0.3333, 0.8333, 0.0677], ["C", 0.1667, 1.0, 0.0677], ["C", 0.3333, 0.3333, 0.0677], ["C", 0.5, 0.6667, 0.0677], ["C", 0.5, 0.1667, 0.0677], ["C", 0.6667, 0.5, 0.0677], ["C", 0.8333, 0.8333, 0.0677], ["C", 0.6667, 1.0, 0.0677], ["C", 0.8333, 0.3333, 0.0677], ["C", 0.0, 0.6667, 0.0677], ["C", 0.0, 0.1667, 0.0677], ["Si", 0.1667, 0.5, 0.1085], ["Si", 0.3333, 0.8333, 0.1085], ["Si", 0.1667, 1.0, 0.1085], ["Si", 0.3333, 0.3333, 0.1085], ["Si", 0.5, 0.6667, 0.1085], ["Si", 0.5, 0.1667, 0.1085], ["Si", 0.6667, 0.5, 0.1085], ["Si", 0.8333, 0.8333, 0.1085], ["Si", 0.6667, 1.0, 0.1085], ["Si", 0.8333, 0.3333, 0.1085], ["Si", 0.0, 0.6667, 0.1085], ["Si", 0.0, 0.1667, 0.1085], ["C", 0.1667, 0.6667, 0.1221], ["C", 0.3333, 0.0, 0.1221], ["C", 0.1667, 0.1667, 0.1221], ["C", 0.3333, 0.5, 0.1221], ["C", 0.5, 0.8333, 0.1221], ["C", 0.5, 0.3333, 0.1221], ["C", 0.6667, 0.6667, 0.1221], ["C", 0.8333, 0.0, 0.1221], ["C", 0.6667, 0.1667, 0.1221], ["C", 0.8333, 0.5, 0.1221], ["C", 0.0, 0.8333, 0.1221], ["C", 0.0, 0.3333, 0.1221], ["Si", 0.1667, 0.6667, 0.1628], ["Si", 0.3333, 0.0, 0.1628], ["Si", 0.1667, 0.1667, 0.1628], ["Si", 0.3333, 0.5, 0.1628], ["Si", 0.5, 0.8333, 0.1628], ["Si", 0.5, 0.3333, 0.1628], ["Si", 0.6667, 0.6667, 0.1628], ["Si", 0.8333, 0.0, 0.1628], ["Si", 0.6667, 0.1667, 0.1628], ["Si", 0.8333, 0.5, 0.1628], ["Si", 0.0, 0.8333, 0.1628], ["Si", 0.0, 0.3333, 0.1628], ["C", 1.0, 0.5, 0.1762], ["C", 0.1667, 0.8333, 0.1762], ["C", 0.0, 0.0, 0.1762], ["C", 0.1667, 0.3333, 0.1762], ["C", 0.3333, 0.6667, 0.1762], ["C", 0.3333, 0.1667, 0.1762], ["C", 0.5, 0.5, 0.1762], ["C", 0.6667, 0.8333, 0.1762], ["C", 0.5, 1.0, 0.1762], ["C", 0.6667, 0.3333, 0.1762], ["C", 0.8333, 0.6667, 0.1762], ["C", 0.8333, 0.1667, 0.1762], ["Si", 1.0, 0.5, 0.217], ["Si", 0.1667, 0.8333, 0.217], ["Si", 0.0, 0.0, 0.217], ["Si", 0.1667, 0.3333, 0.217], ["Si", 0.3333, 0.6667, 0.217], ["Si", 0.3333, 0.1667, 0.217], ["Si", 0.5, 0.5, 0.217], ["Si", 0.6667, 0.8333, 0.217], ["Si", 0.5, 1.0, 0.217], ["Si", 0.6667, 0.3333, 0.217], ["Si", 0.8333, 0.6667, 0.217], ["Si", 0.8333, 0.1667, 0.217], ["C", 0.1667, 0.6667, 0.2306], ["C", 0.3333, 0.0, 0.2306], ["C", 0.1667, 0.1667, 0.2306], ["C", 0.3333, 0.5, 0.2306], ["C", 0.5, 0.8333, 0.2306], ["C", 0.5, 0.3333, 0.2306], ["C", 0.6667, 0.6667, 0.2306], ["C", 0.8333, 0.0, 0.2306], ["C", 0.6667, 0.1667, 0.2306], ["C", 0.8333, 0.5, 0.2306], ["C", 0.0, 0.8333, 0.2306], ["C", 0.0, 0.3333, 0.2306], ["H", 0.1667, 0.6667, 0.2536], ["H", 0.3333, 0.0, 0.2536], ["H", 0.1667, 0.1667, 0.2536], ["H", 0.3333, 0.5, 0.2536], ["H", 0.5, 0.8333, 0.2536], ["H", 0.5, 0.3333, 0.2536], ["H", 0.6667, 0.6667, 0.2536], ["H", 0.8333, 0.0, 0.2536], ["H", 0.6667, 0.1667, 0.2536], ["H", 0.8333, 0.5, 0.2536], ["H", 0.0, 0.8333, 0.2536], ["H", 0.0, 0.3333, 0.2536], ["O", 0.4785, 0.7483, 0.8463], ["Zr", 0.986, 0.9602, 0.8801], ["Sc", 0.9689, 0.2785, 0.6527], ["Sc", 0.1747, 0.1669, 0.9388], ["Sc", 0.7517, 0.4456, 0.7572], ["O", 0.1817, 0.6788, 0.8511], ["O", 0.3442, 0.1775, 0.9643], ["O", 0.3182, 0.6577, 0.6269], ["O", 0.1215, 0.9173, 0.8558], ["O", 0.7892, 0.8331, 0.8627], ["O", 0.6763, 0.0301, 0.8607], ["O", 0.0037, 0.1399, 0.9125], ["O", 0.194, 0.6783, 0.7966], ["O", 0.354, 0.8597, 0.9027], ["O", 0.1742, 0.8389, 0.9654], ["Sc", 0.3651, 0.3576, 0.7673], ["O", 0.8275, 0.6672, 0.6274], ["O", 0.6546, 0.9916, 0.6823], ["Sc", 0.8662, 0.4706, 0.9326], ["O", 0.3785, 0.5275, 0.7904], ["O", 0.8159, 0.6423, 0.7434], ["O", 0.2005, 0.4196, 0.8487], ["O", 0.1606, 0.9977, 0.6777], ["Sc", 0.6825, 0.6657, 0.9374], ["Sc", 0.6564, 0.6623, 0.6554], ["O", 0.3291, 0.162, 0.6248], ["O", 0.4745, 0.6512, 0.6736], ["O", 0.3341, 0.6637, 0.7384], ["O", 0.8301, 0.8171, 0.6811], ["Sc", 0.5066, 0.6856, 0.7607], ["Sc", 0.8016, 0.4688, 0.6553], ["O", 0.3423, 0.3308, 0.9176], ["O", 0.1853, 0.4954, 0.907], ["Sc", 0.9926, 0.8612, 0.6507], ["O", 0.9931, 0.4953, 0.9644], ["O", 0.4795, 0.5065, 0.7339], ["Zr", 0.6346, 0.0204, 0.7606], ["O", 0.838, 0.1627, 0.9649], ["Sc", 0.469, 0.8517, 0.9381], ["O", 0.9797, 0.171, 0.6878], ["Sc", 0.837, 0.0131, 0.9413], ["O", 0.3229, 0.1959, 0.7332], ["Sc", 0.8064, 0.9745, 0.7066], ["O", 0.6156, 0.1251, 0.7977], ["O", 0.6734, 0.3403, 0.6258], ["Zr", 0.5123, 0.3131, 0.934], ["Sc", 0.154, 0.1655, 0.7054], ["O", 0.8446, 0.3317, 0.6807], ["Sc", 0.1546, 0.6438, 0.7559], ["O", 0.1599, 0.4938, 0.6776], ["Sc", 0.326, 0.0291, 0.8802], ["O", 0.1503, 0.3322, 0.6255], ["O", 0.8453, 0.6726, 0.9643], ["Sc", 0.0287, 0.8219, 0.9388], ["O", 0.5121, 0.1729, 0.9037], ["O", 0.3233, 0.3497, 0.6832], ["O", 0.5429, 0.8483, 0.7886], ["O", 0.5085, 0.5016, 0.9631], ["Sc", 0.329, 0.5029, 0.936], ["O", 0.6686, 0.8664, 0.7398], ["O", 0.5027, 0.0001, 0.965], ["O", 0.5505, 0.3482, 0.7824], ["Sc", 0.6479, 0.1635, 0.7003], ["Sc", 0.3258, 0.5211, 0.7093], ["O", 0.9915, 0.9744, 0.7257], ["Sc", 0.5541, 0.951, 0.8259], ["O", 0.3279, 0.8413, 0.6718], ["O", 0.8268, 0.1627, 0.6251], ["O", 0.6502, 0.8195, 0.6267], ["O", 0.9949, 0.4992, 0.6278], ["Sc", 0.9754, 0.3338, 0.7178], ["O", 0.6827, 0.4923, 0.9187], ["Zr", 0.1577, 0.6628, 0.657], ["O", 0.0413, 0.1427, 0.8585], ["Sc", 0.5151, 0.8529, 0.6545], ["O", 0.5, 0.507, 0.6255], ["O", 0.6609, 0.5037, 0.677], ["O", 0.2702, 0.2145, 0.799], ["O", 0.6716, 0.8316, 0.9643], ["Zr", 0.6175, 0.8211, 0.8792], ["Sc", 0.1782, 0.671, 0.893], ["Zr", 0.3424, 0.0376, 0.6547], ["O", 0.1569, 0.8327, 0.6269], ["O", 0.9596, 0.4684, 0.7475], ["Sc", 0.2282, 0.2555, 0.838], ["O", 0.8534, 0.8424, 0.9179], ["Sc", 0.3267, 0.4682, 0.6485], ["O", 0.1841, 0.336, 0.9639], ["Zr", 0.4389, 0.1699, 0.8093], ["O", 0.0069, 0.66, 0.9131], ["O", 0.992, 0.6747, 0.6766], ["Zr", 0.953, 0.7754, 0.7157], ["Sc", 0.2931, 0.5978, 0.825], ["O", 0.4936, 0.025, 0.7348], ["O", 0.6546, 0.3294, 0.7252], ["O", 0.9937, 0.0003, 0.6249], ["Sc", 0.3024, 0.0056, 0.7449], ["O", 0.0092, 0.0013, 0.9647], ["O", 0.6722, 0.3365, 0.9636], ["Sc", 0.5064, 0.3614, 0.704], ["O", 0.6641, 0.9747, 0.9146], ["O", 0.7982, 0.1531, 0.7321], ["Sc", 0.6821, 0.1479, 0.894], ["O", 0.2986, 0.9863, 0.7874], ["O", 0.5159, 0.6801, 0.9143], ["Sc", 0.1934, 0.8301, 0.8246], ["O", 0.3469, 0.6683, 0.9635], ["O", 0.3836, 0.2109, 0.8498], ["O", 0.162, 0.344, 0.7306], ["O", 0.481, 0.9908, 0.6264], ["O", 0.139, 0.8048, 0.7353], ["O", 0.4861, 0.1781, 0.6815], ["Sc", 0.0505, 0.3135, 0.8855], ["O", 0.8705, 0.3257, 0.8993], ["O", 0.161, 0.0008, 0.9104], ["O", 0.3931, 0.979, 0.8396]]}, "definitions": "The barrier for holes is the channel's valence edge less the insulator's, and that for electrons is the insulator's conduction edge less the channel's. By our own rule, the glass's valence edge passes over one filled level for every 20 anions, which in oxides usually puts it 0.2 to 0.7 eV under the highest, and with nitrogen can put it further. Its conduction edge passes over up to as many empty levels that are spread over fewer than ten atoms.", "run_times": ["r²SCAN and HSE06 on the channel's crystal (8 atoms): 8 s on 16 vCPUs (Intel Xeon).", "melt, quench and vibrations of the glass with PET-MAD, 6 runs (104 atoms): 4,457 to 4,699 s each on 4 vCPUs (AMD EPYC).", "r²SCAN relaxation of the glass in the DFT code, 6 runs (104 atoms): 127 to 470 s each on 16 vCPUs (AMD EPYC, Intel Xeon).", "levels of the glass in the DFT code, once with HSE06 and twice with dielectric-dependent PBE0, 6 runs (104 atoms): 220 to 714 s each on 16 vCPUs (AMD EPYC, Intel Xeon).", "melt and quench of the insulator on the channel with PET-MAD, 10 runs (284 atoms): 745 to 1,424 s each on 16 vCPUs (AMD EPYC, Intel Xeon).", "r²SCAN relaxation of the stack in the DFT code, 10 runs (380 atoms): 248 to 356 s each on 16 vCPUs (AMD EPYC, Intel Xeon)."]}